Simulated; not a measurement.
{"fragment": "AlH(CH2CHCH2)", "formula": "AlC3H6", "face": "Ni₂Al₃(10-11)", "about": "Part of a network of reactions for the thermal atomic layer deposition of Ni2Al3 on itself. The slab was cut from the crystal at rev-vdW-DF2's lattice (a = 4.023, c = 4.895 Å), and is 8.5 Å thick, with its lowest 56% of atoms held and Al outermost. In rev-vdW-DF2 it had the lowest surface energy of 27 endings of 9 low-index faces that aren't polar, each in its smallest cell, at chemical potentials midway between those of the film's equilibria with its two neighbouring solids. In rev-vdW-DF2's tests of this slab with Cl, CO and an adatom, a finer k-mesh than the energies' moved an energy of adsorption by up to 0.01 eV (0.9%), a wider cell (where the site was the same) by 0.01 eV (0.9%), and more held layers by 0.04 eV (2.9%), where the percentages are of those energies' mean size.", "method": "Plane-wave PAW DFT. rev-vdW-DF2 made the structures and vibrations, from starts that learned potentials proposed, and r²SCAN+rVV10, optB88-vdW and RPBE are single points on those structures. optB88-vdW is close kin to rev-vdW-DF2, so their agreement shows little, and RPBE has no dispersion, so it binds large fragments too weakly. A star marks what is adsorbed. Each fragment is alone in its cell on a clean face, where a film that grows is crowded and rough. Energies are electronic, with no zero-point energy unless they say so. The slab is Al60Ni30, with its lowest 50 atoms held, in a cell of 1.21 nm² by 25 Å, with a dipole correction. Its k-mesh is 2×2 shifted for structures and 3×3 for energies, which are extrapolated from a Gaussian smearing of 0.2 eV. Each energy had a search for lower electronic states. rev-vdW-DF2's also tested for a magnet, and the other methods have spin only where it found one. Free molecules and solids were relaxed in rev-vdW-DF2 too, in cells and meshes of their own, and each method has one cutoff for them and the slab. Atoms count as bonded within 1.22 times the sum of their covalent radii plus 0.1 Å, and hollows of different stacking aren't told apart. Wavenumbers are with the slab held still, so by the reduced mass the stretch of a bond to one of its atoms is too low, by up to about half where that atom is much the lighter.", "search": "The learned potential PET-MAD relaxed 112 starts, which were made by docking it at random sites. It then tried 64 changes to the lowest. Another learned potential relaxed 144 more starts. DFT relaxed 6 of the proposed structures. Its state came from none of those searches' starts, but from a second search or a saddle's descent.", "known_errors": ["Against 9 binding energies of H, O and small molecules on Ru, Rh and Ir, derived from measurements, the mean absolute error was 0.33 eV (29% of the mean size) in rev-vdW-DF2, 0.49 (43%) in r²SCAN+rVV10, 0.33 (29%) in optB88-vdW and 0.29 (25%) in RPBE. In rev-vdW-DF2, all of them were too strong. RPBE's error is mostly that of NH₃ and two alkanes, which it binds too weakly or not at all. In rev-vdW-DF2, 7 differences between them of over 0.2 eV (0.61 on average) were 25% off, and 100% had the right sign. So rev-vdW-DF2 missed our pass mark (0.2 eV and 25%, with differences under 50% off and 85% right in sign). Trends between faces are barely tested. No measured case had a halogen, a precursor or a large ligand, or was on Mo or a compound.", "In all 26 whole reactions that were checked against tabulated enthalpies (of metal halides, carbonyls and RuO₄), all four methods put the way from the gaseous precursor to the film too far uphill, by a mean 1.6 to 1.9 eV a molecule (47% to 57% of the mean size). Their spread doesn't show this error, and how it's shared among the steps is unknown.", "A random 75 early fragments were searched again, about three times as hard and from another seed. In rev-vdW-DF2 that found a state over 0.1 eV lower (3% of a mean formation energy) in 6 of them, by at most 0.8 eV. The larger ones among them had had about 50 to 65 starts on PET-MAD, where later ones have 112."], "first_starts_that_became_something_else_on_PET-MAD": {"Al(CH2CHCH2)* + H*": 9, "AlH* + CH2CHCH2*": 2}, "formation_energy_eV": {"reaction": "Al(solid) + 3 CH4(g) → AlH(CH2CHCH2)* + 3 H2(g)", "rev-vdW-DF2": 1.63, "r²SCAN+rVV10": 1.88, "optB88-vdW": 1.45, "RPBE": 2.59, "range": "1.14 eV, 60% of their mean size (0.43 eV without RPBE)", "signs": "agree"}, "in_rev-vdW-DF2": {"bonded": "Al to 4 Al; C to 1 Al (×2); H to 1 Al", "bonds_to_the_slab_Å": {"Al1–Al(s)": [2.65, 2.67, 2.68, 2.69], "C5–Al(s)": [2.1], "C7–Al(s)": [2.04], "H10–Al(s)": [1.74]}, "own_bonds_Å": {"Al1–C2": 1.97, "C2–C5": 1.55, "C5–C7": 1.54, "Al1–H10": 1.84}, "bader_charge_e": -1.56, "bader_charges_e": {"Al1": 1.22, "C2": -0.65, "C5": -0.59, "C7": -0.62}, "work_function_eV": {"clean": 3.87, "with_it": 4.04}, "largest_move_of_a_slab_atom_Å": 0.46, "poses_and_their_eV_above_it_on_the_structures_mesh": [["Al to 4 Al; C to 1 Al (×2); H to 1 Al", 0.0], ["Al to 4 Al; C to 1 Al (×2); H to 1 Al", 0.26], ["Al to 4 Al; C to 1 Al (×3)", 0.36], ["Al to 3 Al; C to 1 Al (×2); H to 1 Al", 0.46], ["Al to 4 Al; C to 1 Al; H to 1 Al", 0.53]], "structure_Å": "Al1 0.00 0.00 1.90; C2 -0.88 -1.12 3.27; H3 -0.16 -1.67 3.90; H4 -1.60 -0.61 3.91; C5 -1.55 -2.02 2.20; H6 -1.23 -3.07 2.34; C7 -3.09 -1.95 2.16; H8 -3.54 -2.56 2.97; H9 -3.41 -0.91 2.35; H10 0.95 1.58 1.89; Al(s) -1.65 0.91 0.00; Al(s) 1.64 -1.05 0.07; Al(s) 1.04 1.70 0.16; Al(s) -1.02 -1.80 0.18; Al(s) -3.79 -2.42 0.30"}, "run_times": ["a search for a fragment's poses with the learned potential PET-MAD (100 atoms): 1,589 s on 16 vCPUs (Intel Xeon).", "relaxations with a learned potential, and not DFT (100 atoms): 34 s on one shared H100.", "rev-vdW-DF2 relaxation of a slab, 7 runs (90 to 100 atoms): 31 to 182 s each on 16 vCPUs (AMD EPYC, Intel Xeon).", "rev-vdW-DF2 single point on a slab, with a search for lower electronic states, 3 runs (90 to 100 atoms): 43 to 650 s each on 16 vCPUs (Intel Xeon).", "r²SCAN+rVV10 single point on a slab, with a search for lower electronic states, 2 runs (90 to 100 atoms): 135 to 138 s each on 16 vCPUs (AMD EPYC).", "optB88-vdW single point on a slab, with a search for lower electronic states, 2 runs (90 to 100 atoms): 32 to 50 s each on 16 vCPUs (AMD EPYC).", "RPBE single point on a slab, with a search for lower electronic states, 2 runs (90 to 100 atoms): 42 to 43 s each on 16 vCPUs (AMD EPYC).", "rev-vdW-DF2 force constants of an adsorbate by finite differences in the DFT code, 2 runs (100 atoms): 623 to 776 s each on 16 vCPUs (AMD EPYC, Intel Xeon)."]}